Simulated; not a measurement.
{"subject": "Diffusion of one Cu adatom on Ru(0001) with Pb in a quarter of its top layer", "series": ["Adatoms on Ru(0001) with Pb in a quarter of its top layer, in which the adatom changes", "Cu adatoms on Ru(0001), with a solute in a quarter of its top layer, in which the solute changes"], "method": {"PBEsol": "Plane-wave PAW in the DFT code, with a cutoff of 420 eV (the middle of a smooth one), 3 × 3 k-points centred on Γ, Gaussian smearing of 0.15 eV extrapolated to zero, and a dipole correction. Sites and saddles were run without spin, unless a test of each found a lower magnetic state. Each site and saddle is converged to 0.03 eV/Å on DFT's own forces, and each saddle's DFT curvature along its path is negative or nearly zero, unless a doubt says otherwise. Forces had an SCF tolerance of 1e-6 eV an atom, which is looser than the default. Each energy had the default, and the program's search for lower electronic states. In a magnetic slab that search keeps the order of the slab's moments.", "r²SCAN+rVV10": "Converged in the same way at its own lattice constant (+0.2%), with a cutoff of 450 eV. Its points began at PBEsol's, and it had no search of its own for other sites or paths.", "RPBE": "Converged in the same way at its own lattice constant (+1.6%), with a cutoff of 420 eV. Its points began at PBEsol's, and it had no search of its own for other sites or paths.", "search": "The learned potential PET-MAD-S v1.6.0, corrected to this case's 42 PBEsol points, proposed the structures. From 13 unlike places it found 2 sites and traced 2 paths between sites, and 5 exchanges with one surface atom, of which DFT followed the lowest if it came within about 0.6 eV of the hops. Every energy here is DFT's, but which sites a saddle joins, and the stability of each point in other directions, rest on that corrected potential.", "left_out": "The energies have no zero-point or thermal part, and no spin–orbit coupling. The cell is neutral, and the surface has no defects but those named."}, "known_errors": ["No measurement on a strained, capped, alloyed or partly covered metal was compared. Against 87 measured barriers on flat faces, mostly of metals, r²SCAN+rVV10's median error is 26% (0.08 eV), more often too high than too low, which misses our mark of 20%. Between cases that share an adatom or a substrate and differ by over 0.1 eV, it has the right order in 169 of 186 pairs, with a mean error of 47% of the mean difference. The measurements have errors too, and those of different laboratories sometimes differ severalfold. On the 67 that all three have, the median errors are 25% in r²SCAN+rVV10, 26% in PBEsol and 19% in RPBE.", "Against 26 measured adsorption energies of metal atoms, nearly all on metals, r²SCAN+rVV10's median error is 26% (0.53 eV; always guessing the measured median gives 15%), and it binds too strongly in 21. That misses our mark of 10%.", "A harder search from other starts, begun on another potential, was made for 24 random cases of this sort. It changed none of 31 barriers by over 0.03 eV, and 2 more had a value in only one of the searches. Rearranged structures are only met by chance, and it met one over 0.1 eV below the usual search's lowest in 1 of those cases. In one its lowest site was 1.6 eV (20%) higher.", "In 15 random cases on flat metals, two more layers with a finer k-mesh and more vacuum changed barriers by a mean of 0.01 eV (2% of their mean size) and at most 0.03 eV, and adsorption energies by a mean of 0.04 eV (1% or less of their mean size) and at most 0.14 eV. In 1 case the larger cell gave no barrier. In one more the two cells' lowest sites were unlike structures, 2.8 eV apart.", "In 11 random cases on flat metals, a wider cell changed barriers by a mean of 0.01 eV (3% of their mean size) and at most 0.07 eV, and adsorption energies by a mean of 0.04 eV (1% of their mean size) and at most 0.11 eV. In one more the two cells' lowest sites were unlike structures, 1.1 eV apart."], "meanings": "An adsorption energy is from the clean slab and the free atom, and is negative where the atom binds. A barrier for hopping is the highest saddle on the lowest route that was found from the adatom's lowest site to a copy of it, less that site's energy. A structure counts as rearranged, and not as a site, if an atom of the slab has left its place, or if the adatom lies over 2 Å below where it would touch the slab from above (by covalent radii). In an exchange the adatom takes a surface atom's place, and that atom becomes the adatom. Its barrier also counts from the lowest site.", "doubts": ["Some of these results are doubtful; see the notes after them."], "energies_eV": {"barrier for hopping, in the easiest direction": {"PBEsol": 0.639, "r²SCAN+rVV10": 0.641, "RPBE": 0.527}, "barrier for exchange with a surface atom": {"PBEsol": 1.164, "r²SCAN+rVV10": 1.174, "RPBE": 0.961}, "adsorption energy": {"PBEsol": -3.324, "r²SCAN+rVV10": -3.301, "RPBE": -2.497}}, "agreement_between_methods": ["The barrier for hopping spans 0.114 eV among these 3 methods, or 19% of their mean size.", "The adsorption energy spans 0.827 eV among these 3 methods, or 27% of their mean size.", "Of the easiest hop and exchange, the easiest hop is lower in PBEsol, r²SCAN+rVV10 and RPBE.", "They agree on the sign of each energy that more than one of them gives."], "rates_per_second": {"about": "At 25, 100, 250 and 400 °C, for crossing one copy of that saddle from the site that its barrier counts from, by transition-state theory with no tunnelling or recrossing. Every method takes PBEsol's prefactors, which treat the adatom alone, on a held slab, as a quantum harmonic oscillator. The prefactors haven't been checked against measurements, and an error of 0.1 eV in a barrier changes a rate 49-fold at 25 °C and 5.6-fold at 400 °C.", "hopping, in the easiest direction": {"prefactor": "5.4e12, 5.4e12, 5.4e12, 5.4e12 (from vibrations of 2.4, 2.7 and 5.6 THz at the site, and 1.1 and 6.0 THz across the saddle)", "PBEsol": "8.5e1, 1.3e4, 3.7e6, 8.8e7", "r²SCAN+rVV10": "7.9e1, 1.2e4, 3.6e6, 8.5e7", "RPBE": "6.7e3, 4.1e5, 4.5e7, 6.1e8", "fastest_over_slowest": "85, 35, 13, 7.1"}, "exchange with a surface atom": {"prefactor": "5.4e12, 5.4e12, 5.4e12, 5.4e12 (assumed to be that for hopping in the easiest direction, so these rates may be tenfold off or more)", "PBEsol": "1.1e-7, 1.0e-3, 3.3e1, 1.0e4", "r²SCAN+rVV10": "7.7e-8, 7.5e-4, 2.6e1, 8.7e3", "RPBE": "3.1e-4, 5.6e-1, 3.0e3, 3.4e5", "fastest_over_slowest": "4.0e3, 7.5e2, 1.1e2, 39"}}, "routes_in_PBEsol": {"barrier for hopping, in the easiest direction": "Routes of this height span the whole plane. On the corrected potential one of them has 2 moves, of 3.1 and 3.1 Å, and advances by (2.7, 4.7) Å.", "barrier for exchange with a surface atom": "On the corrected potential the Pb atom that is pushed out ends 4.6 Å from where the adatom was."}, "sites_and_saddles_in_PBEsol": {"lowest site": {"place": "an fcc hollow (above no atom of the second layer)", "nearest_neighbours_A": "2 Ru at 2.52, 1 Ru at 2.54", "height_over_the_clean_slab's_outermost_atom_A": 1.08, "most_displaced_atom_of_the_slab": "Pb, by 0.06 Å", "adatom's_Bader_charge_e": -0.02, "adatom's_Hirshfeld_moment_muB": 0.0, "change_in_the_work_function_eV": -0.19, "atoms_around_the_adatom_A": "Cu 0.00 0.00 0.00; Ru 0.09 -1.60 -1.95; Ru -1.34 0.88 -1.95; Ru 1.35 0.78 -2.00; Pb -2.59 -1.49 -1.01; Pb 2.81 -1.49 -1.04; Pb 0.11 3.18 -1.04"}, "saddle of the hop": {"energy_over_the_lowest_site_eV": 0.639, "place": "the site atop an atom", "nearest_neighbours_A": "1 Ru at 2.33", "height_over_the_clean_slab's_outermost_atom_A": 1.31, "most_displaced_atom_of_the_slab": "Pb, by 0.10 Å", "adatom's_Bader_charge_e": 0.02, "adatom's_Hirshfeld_moment_muB": 0.0, "change_in_the_work_function_eV": -0.25, "adatom's_rough_share_of_the_motion_along_the_path": 0.98, "atoms_around_the_adatom_A": "Cu 0.00 0.00 0.00; Ru -0.08 -0.02 -2.32; Pb 1.42 -2.27 -1.21; Pb -1.28 2.41 -1.21; Ru 2.67 0.09 -2.19; Ru -1.30 -2.35 -2.18; Ru 1.39 2.31 -2.19; Ru -2.72 0.10 -2.18"}, "saddle of the exchange": {"energy_over_the_lowest_site_eV": 1.164, "nearest_neighbours_A": "2 Ru at 2.44, 1 Pb at 2.49", "height_over_the_clean_slab's_outermost_atom_A": 0.69, "most_displaced_atom_of_the_slab": "Pb, by 1.73 Å, with its neighbours 1 Cu at 2.49, 2 Ru at 2.71 Å", "adatom's_Bader_charge_e": -0.04, "adatom's_Hirshfeld_moment_muB": 0.0, "change_in_the_work_function_eV": -0.02, "adatom's_rough_share_of_the_motion_along_the_path": 0.7, "atoms_around_the_adatom_A": "Cu 0.00 0.00 0.00; Ru -0.43 -1.76 -1.63; Ru -1.74 0.52 -1.63; Pb 2.12 1.23 0.45; Ru 2.11 -1.63 -1.59; Ru -0.36 2.64 -1.59; Ru 0.89 -0.98 -3.66; Ru -0.41 1.27 -3.66; Ru -3.18 -1.84 -1.62; Ru 3.72 0.47 -1.60; Ru 2.27 2.99 -1.60"}, "end of the exchange": {"nearest_neighbours_A": "2 Ru at 2.60, 2 Ru at 2.61, 2 Ru at 2.62, 1 Ru at 2.64, 1 Pb at 2.67, 2 Ru at 2.69", "height_over_the_clean_slab's_outermost_atom_A": -0.85, "most_displaced_atom_of_the_slab": "Pb, by 1.92 Å, with its neighbours 1 Cu at 2.67, 2 Ru at 2.79 Å", "place": "in the place of the atom that it pushed out", "adatom's_Bader_charge_e": -0.04, "adatom's_Hirshfeld_moment_muB": 0.0, "change_in_the_work_function_eV": -0.08, "atoms_around_the_adatom_A": "Cu 0.00 0.00 0.00; Ru -2.60 -0.01 -0.05; Ru -1.31 -2.25 -0.05; Ru -1.32 2.26 -0.06; Ru 1.30 -2.27 -0.06; Ru 0.01 -1.53 -2.13; Ru -1.32 0.77 -2.13; Ru 1.36 0.78 -2.13; Pb 1.26 0.73 2.24; Ru 2.69 -0.04 -0.03; Ru 1.32 2.35 -0.03; Ru -2.68 -1.55 -2.11; Ru 2.69 -1.55 -2.11; Ru 0.00 3.11 -2.11"}, "other site 1": {"energy_over_the_lowest_site_eV": 0.027, "place": "an hcp hollow (above an atom of the second layer)", "nearest_neighbours_A": "1 Ru at 2.50, 1 Ru at 2.51, 1 Ru at 2.52", "height_over_the_clean_slab's_outermost_atom_A": 1.04, "most_displaced_atom_of_the_slab": "Pb, by 0.08 Å", "adatom's_Bader_charge_e": -0.01, "adatom's_Hirshfeld_moment_muB": 0.0, "change_in_the_work_function_eV": -0.16, "atoms_around_the_adatom_A": "Cu 0.00 0.00 0.00; Ru -1.35 -0.78 -1.96; Ru 0.11 1.61 -1.93; Ru 1.45 -0.71 -1.93; Pb -2.55 1.64 -0.96; Pb 0.15 -3.04 -0.96; Pb 2.83 1.63 -1.05; Ru 0.06 0.03 -3.98"}}, "clean_surface": {"work_function_eV": {"PBEsol": 4.3, "r²SCAN+rVV10": 4.32, "RPBE": 4.0}, "largest_Hirshfeld_moment_of_an_atom_muB": {"PBEsol": 0.0, "r²SCAN+rVV10": 0.68, "RPBE": 0.0}}, "free_atom": {"moment_muB": {"PBEsol": 1.0, "r²SCAN+rVV10": 1.0, "RPBE": 1.0}}, "notes_on_the_results": {"doubts": ["The clean slab is magnetic in r²SCAN+rVV10 (up to 0.68 μB on an atom), but not in PBEsol and RPBE. That magnetism may be an error of the functional, which its values then carry."]}, "run_times": ["r²SCAN+rVV10 relaxation of a bulk metal in the DFT code (2 atoms): 12 s on 8 vCPUs (AMD EPYC).", "r²SCAN+rVV10 relaxation of a clean slab (64 atoms): 846 s on 16 vCPUs (AMD EPYC).", "PBEsol relaxation of a bulk metal in the DFT code (2 atoms): 8 s on 8 vCPUs (AMD EPYC).", "PBEsol relaxation of a clean slab, 2 runs (64 atoms): 38 to 905 s each on 16 vCPUs (AMD EPYC, Intel Xeon).", "search for sites and paths on the learned potential PET-MAD-S v1.6.0 (65 atoms): 267 s on 8 vCPUs (AMD EPYC).", "PBEsol single points that steer the search in the DFT code, 6 runs (65 atoms): 35 to 316 s each on 16 vCPUs (AMD EPYC, Intel Xeon).", "search for sites and paths on the learned potential PET-MAD-S v1.6.0, corrected to the DFT points so far, 4 runs (65 atoms): 331 to 407 s each on 8 vCPUs (AMD EPYC, Intel Xeon).", "PBEsol points that settle a minimum, and its search for lower states, in the DFT code, 3 runs (65 atoms): 266 to 499 s each on 16 vCPUs (AMD EPYC, AMD EPYC 9755, Intel Xeon).", "PBEsol points that settle a saddle, and its search for lower states, in the DFT code, 5 runs (65 atoms): 231 to 622 s each on 16 vCPUs (AMD EPYC, AMD EPYC 9755, AMD EPYC 9R45, Intel Xeon 6975P-C).", "PBEsol single point of a clean slab, with the search for lower states, in the DFT code (64 atoms): 310 s on 16 vCPUs (AMD EPYC).", "PBEsol states of a free atom in the DFT code (1 atoms): 11 s on 8 vCPUs (AMD EPYC).", "PBEsol single points for the adatom's vibrations in the DFT code, 2 runs (65 atoms): 106 to 249 s each on 16 vCPUs (AMD EPYC 9755, AMD EPYC 9R45).", "r²SCAN+rVV10 single point of a clean slab, with the search for lower states, in the DFT code (64 atoms): 428 s on 16 vCPUs (Intel Xeon).", "r²SCAN+rVV10 states of a free atom in the DFT code (1 atoms): 31 s on 8 vCPUs (AMD EPYC).", "r²SCAN+rVV10 points that settle a minimum, and its search for lower states, in the DFT code, 2 runs (65 atoms): 512 to 981 s each on 16 vCPUs (Intel Xeon).", "r²SCAN+rVV10 points that settle a saddle, and its search for lower states, in the DFT code, 3 runs (65 atoms): 638 to 980 s each on 16 vCPUs (AMD EPYC, AMD EPYC 9755, Intel Xeon).", "RPBE relaxation of a bulk metal in the DFT code (2 atoms): 8 s on 8 vCPUs (AMD EPYC).", "RPBE relaxation of a clean slab, 2 runs (64 atoms): 53 to 246 s each on 16 vCPUs (AMD EPYC).", "RPBE single point of a clean slab, with the search for lower states, in the DFT code (64 atoms): 324 s on 16 vCPUs (Intel Xeon).", "RPBE states of a free atom in the DFT code (1 atoms): 11 s on 8 vCPUs (AMD EPYC).", "RPBE points that settle a minimum, and its search for lower states, in the DFT code, 2 runs (65 atoms): 433 to 534 s each on 16 vCPUs (AMD EPYC 9755, Intel Xeon).", "RPBE points that settle a saddle, and its search for lower states, in the DFT code, 3 runs (65 atoms): 314 to 624 s each on 16 vCPUs (AMD EPYC 9755, Intel Xeon)."]}